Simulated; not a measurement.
{"formula": "ZrMo2O8", "space_group": "P-31c", "property": "phonon spectrum", "method": {"name": "harmonic phonons by finite displacements in r²SCAN+rVV10", "program": "Our DFT code for the forces and phonopy 4.13 for the interpolation, with our own scripts for the force constants and sums", "known_error": "In our tests of r²SCAN, 11 of 136 crystals with a measured structure had an imaginary mode, and in 7 crystals whose lowest mode was at 20i to 73i cm⁻¹, VASP's lay within 9 cm⁻¹ of it."}, "notes": ["The force constants are from frozen waves at 4 distinct wavevectors, on a superlattice that is at least 20 Å across.", "The LO–TO splitting is from Born charges and ε∞ found by perturbation theory in our DFT code with r²SCAN.", "The zone's boundary is listed only where a wave doubles the cell.", "The dispersion's lines are in the reciprocal axes of the conventional cell, and run from Γ up to the wave that doubles the primitive cell. A point with * is interpolated, which is least sure for the lowest branches, and can make a real mode imaginary. At ζ = 0 the longitudinal modes have their shift for that direction. Only the lowest and the highest modes are listed, and … stands for the rest.", "A negative frequency is an imaginary one.", "The remaining notes are on the crystal's structure and ground state.", "A real form can lie above another if it is made at high pressure or temperature. DFT can also misrank two forms, as r²SCAN puts rutile above anatase, and hcp Co above bcc.", "In a wide-gap oxide of Ti, V, Nb, Ta, Mo or W, the gap in r²SCAN+rVV10 is typically 0 to 15% below the measured edge of absorption, by our tests."], "caution": "Some of these results are doubtful; see the notes after them.", "values": {"has_imaginary_modes": true, "most_imaginary_frequency_cm-1": -21, "most_imaginary_at": "Γ", "highest_frequency_cm-1": 1022, "optical_frequencies_at_gamma_cm-1": [-21, 44, 44, 54, 54, 56, 58, 60, 62, 64, 64, 83, 83, 85, 85, 91, 91, 95, 95, 96, 99, 99, 100, 100, 104, 106, 106, 108, 110, 110, 110, 113, 123, 123, 124, 140, 140, 145, 146, 146, 151, 151, 153, 154, 154, 154, 159, 162, 162, 162, 162, 165, 165, 165, 171, 171, 172, 179, 186, 187, 189, 189, 190, 195, 195, 207, 208, 208, 211, 212, 212, 214, 214, 225, 227, 229, 229, 243, 243, 246, 247, 247, 252, 252, 252, 257, 257, 268, 268, 268, 269, 269, 274, 274, 274, 278, 281, 282, 282, 282, 282, 286, 289, 300, 302, 302, 308, 309, 310, 310, 311, 312, 312, 314, 314, 317, 326, 326, 329, 329, 333, 333, 340, 348, 348, 348, 351, 351, 352, 354, 354, 357, 357, 359, 365, 371, 372, 376, 376, 378, 378, 381, 381, 385, 385, 401, 421, 747, 749, 749, 751, 751, 756, 758, 758, 760, 760, 760, 760, 763, 764, 764, 766, 766, 768, 768, 769, 870, 889, 889, 890, 890, 921, 921, 922, 922, 945, 953, 984, 986, 986, 986, 986, 995, 996, 996, 996, 996, 1001, 1001, 1006, 1013, 1014, 1017, 1021], "frequencies_at_zone_boundary_cm-1": {"A": [23, 23, 28, 28, 28, 28, 37, 37, 61, 61, 61, 61, 71, 71, 79, 79, 79, 79, 91, 91, 91, 91, 103, 103, 104, 104, 104, 104, 106, 106, 112, 112, 112, 112, 122, 122, 130, 130, 130, 130, 149, 149, 149, 149, 153, 153, 156, 156, 156, 156, 157, 157, 160, 160, 162, 162, 171, 171, 171, 171, 180, 180, 193, 193, 193, 193, 197, 197, 203, 203, 203, 203, 208, 208, 225, 225, 225, 225, 226, 226, 245, 245, 245, 245, 252, 252, 252, 252, 253, 253, 271, 271, 274, 274, 274, 274, 274, 274, 281, 281, 281, 281, 289, 289, 289, 289, 299, 299, 308, 308, 315, 315, 316, 316, 316, 316, 320, 320, 320, 320, 327, 327, 328, 328, 328, 328, 346, 346, 346, 346, 351, 351, 357, 357, 357, 357, 360, 360, 377, 377, 377, 377, 383, 383, 383, 383, 387, 387, 410, 410, 750, 750, 750, 750, 754, 754, 759, 759, 759, 759, 763, 763, 763, 763, 763, 763, 767, 767, 767, 767, 890, 890, 890, 890, 921, 921, 921, 921, 949, 949, 979, 979, 986, 986, 986, 986, 996, 996, 996, 996, 1000, 1000, 1010, 1010, 1012, 1012, 1022, 1022], "L": [27, 27, 36, 36, 50, 50, 56, 56, 58, 58, 61, 61, 68, 68, 72, 72, 75, 75, 83, 83, 89, 89, 90, 90, 94, 94, 97, 97, 106, 106, 109, 109, 111, 111, 124, 124, 138, 138, 140, 140, 143, 143, 145, 145, 151, 151, 154, 154, 159, 159, 164, 164, 165, 165, 168, 168, 173, 173, 177, 177, 179, 179, 185, 185, 191, 191, 193, 193, 199, 199, 214, 214, 219, 219, 220, 220, 226, 226, 228, 228, 235, 235, 238, 238, 247, 247, 255, 255, 262, 262, 269, 269, 270, 270, 273, 273, 274, 274, 283, 283, 284, 284, 287, 287, 294, 294, 301, 301, 306, 306, 312, 312, 318, 318, 319, 319, 322, 322, 325, 325, 327, 327, 329, 329, 334, 334, 340, 340, 344, 344, 348, 348, 353, 353, 358, 358, 363, 363, 370, 370, 374, 374, 383, 383, 387, 387, 401, 401, 402, 402, 751, 751, 751, 751, 752, 752, 757, 757, 761, 761, 764, 764, 767, 767, 768, 768, 771, 771, 846, 846, 856, 856, 887, 887, 912, 912, 929, 929, 942, 942, 979, 979, 985, 985, 986, 986, 996, 996, 997, 997, 1001, 1001, 1009, 1009, 1012, 1012, 1020, 1020], "M": [35, 35, 37, 42, 43, 48, 52, 56, 56, 59, 60, 62, 67, 67, 73, 74, 75, 78, 79, 81, 82, 83, 86, 87, 95, 96, 97, 99, 106, 108, 110, 117, 117, 118, 123, 126, 131, 138, 140, 141, 142, 142, 146, 146, 148, 152, 154, 155, 157, 162, 163, 163, 164, 166, 167, 168, 170, 172, 174, 174, 178, 182, 187, 188, 190, 190, 191, 194, 197, 207, 214, 215, 216, 218, 221, 221, 225, 225, 228, 230, 232, 233, 241, 242, 242, 243, 256, 257, 257, 264, 270, 270, 271, 273, 273, 273, 277, 278, 280, 280, 284, 285, 286, 288, 290, 297, 297, 301, 307, 310, 312, 314, 314, 315, 316, 317, 319, 322, 322, 326, 329, 329, 330, 332, 333, 337, 337, 338, 346, 348, 348, 350, 354, 355, 359, 362, 363, 367, 369, 372, 373, 375, 380, 381, 389, 391, 396, 397, 401, 407, 749, 751, 751, 751, 753, 754, 755, 757, 761, 762, 764, 765, 765, 766, 767, 770, 770, 773, 827, 829, 877, 883, 885, 892, 912, 918, 928, 928, 942, 943, 980, 980, 984, 985, 986, 987, 994, 994, 995, 999, 1001, 1002, 1008, 1010, 1010, 1016, 1017, 1019]}, "dispersion_cm-1": {"(ζ, 0, 0)": {"ζ = 0": [-21, 0, 0, 0, 44, 44, 54, 54, 56, 58, 61, 62, 64, 64, 83, 83, 85, 85, 91, 91, 95, 95, 96, 99, 99, "…", 1006, 1013, 1014, 1017, 1021], "ζ = 1/4*": [13, 18, 26, 40, 44, 50, 51, 52, 55, 58, 60, 63, 69, 71, 77, "…", 1006, 1013, 1014, 1017, 1021], "ζ = 1/2": [35, 35, 37, 42, 43, 48, 52, 56, 56, 59, 60, 62, 67, 67, 73, 74, "…", 1010, 1011, 1016, 1017, 1019]}, "(ζ, ζ, 0)": {"ζ = 0": [-21, 0, 0, 0, 44, 44, 54, 54, 56, 58, 61, 62, 64, 64, 83, 83, 85, 85, 91, 91, 95, 95, 96, 99, 99, "…", 1006, 1013, 1014, 1017, 1021], "ζ = 1/3*": [35, 35, 39, 40, 46, 46, 49, 49, 50, 53, 55, 55, 64, 64, 66, 76, 76, 84, 84, 84, 88, 88, "…", 1000, 1002, 1002, 1010, 1010, 1010, 1016, 1019, 1019], "ζ = 1/2": [35, 35, 37, 42, 43, 48, 52, 56, 56, 59, 60, 62, 67, 67, 73, 74, "…", 1010, 1011, 1016, 1017, 1019]}, "(0, 0, ζ)": {"ζ = 0": [-21, 0, 0, 0, 44, 44, 54, 54, 57, 58, 61, 62, 64, 64, 83, 83, 85, 85, 91, 91, 95, 95, 96, 99, 99, "…", 1013, 1014, 1017, 1021, 1021], "ζ = 1/4*": [-14, 14, 14, 19, 39, 39, 43, 51, 56, 56, 63, 63, 65, 70, 79, 79, 83, 83, 90, 90, 94, 94, 99, "…", 1013, 1013, 1015, 1022, 1022], "ζ = 1/2": [23, 23, 28, 28, 28, 28, 37, 37, 61, 61, 61, 61, 71, 71, 79, 79, 79, 79, 91, 91, 91, 91, 103, 103, 104, 104, 104, 104, 106, 106, 112, 112, 112, 112, 122, 122, 130, 130, 130, 130, 149, 149, 149, 149, 153, 153, "…", 996, 996, 996, 996, 1000, 1000, 1010, 1010, 1012, 1012, 1022, 1022]}}, "density_of_states": {"bin_width_cm-1": 100, "percent_of_modes": [14, 21, 19, 21, 1, 0, 0, 9, 3, 8, 4], "percent_imaginary": "<0.1"}, "mean_frequency_cm-1": null, "zero_point_energy_meV_per_atom": null, "vibrational_entropy_J_per_K_mol_atoms": null, "isochoric_heat_capacity_J_per_K_mol_atoms": null}, "structure": {"cell": {"a": 10.121, "c": 11.394}, "sites": [["Zr", "2b", 0, 0, 0], ["Zr", "4f", "1/3", "2/3", 0.03], ["Mo", "12i", 0.0168, 0.343, 0.6534], ["O", "12i", 0.0049, 0.1699, 0.1054], ["O", "12i", 0.052, 0.3647, 0.8007], ["O", "12i", 0.1623, 0.4956, 0.1314], ["O", "12i", 0.1611, 0.5001, 0.5723]], "relaxed_in": "r²SCAN+rVV10", "starting_structure": "a calculated one from the Materials Project"}, "ground_state": {"method": "r²SCAN+rVV10", "program": "our DFT code", "energy_above_hull_meV_per_atom": 29, "magnetic_order": "none"}, "notes_on_the_results": {"notes": ["There are imaginary modes at 1 of the 4 wavevectors that were calculated. The lowest calculated mode is 21i cm⁻¹ at Γ. It has 56% of its kinetic energy on O, 26% on Zr and 18% on Mo. O moves furthest. So the crystal would probably distort at 0 K, unless zero-point motion prevents it. Heat can make such a structure stable, which harmonic phonons can't show.", "The optical frequencies at Γ are without the shift of the longitudinal modes, which takes none above the highest.", "The sums over the modes don't count as values, since they need every mode to be real. With every imaginary mode taken as a real one of the same size, the sums over the zone give a mean frequency of 380 cm⁻¹, a zero-point energy of 70.7 meV per atom, and at 298 K an entropy of 22.5 and a heat capacity of 18.6 J/(K·mol of atoms). The lowest gap in the spectrum runs from 421 to 747 cm⁻¹.", "The remaining notes are on the crystal's structure and ground state.", "The crystal lies 29 meV per atom above another structure of this formula, a measured one (COD 1540280) in space group C2/c."]}, "run_times": {"this_property": ["Our DFT code, r²SCAN+rVV10 single point, 153 runs: from 21 s (66 atoms, 24 k-points) to 1.9 min (132 atoms, 12 k-points) on 16 vCPUs (AMD EPYC), summing to 3.2 h.", "Our DFT code, r²SCAN DFPT permittivity and Born charges with their ground state (66 atoms, 12 k-points, further k-points of its own for the field's response): 5 s on one H100 GPU.", "phonopy, phonon spectrum and thermal properties from given force constants (66 atoms): 24 s on 4 vCPUs (AMD EPYC).", "phonopy, phonon density of states from given force constants (66 atoms): 8 s on 4 vCPUs (AMD EPYC).", "phonopy, phonon dispersion from given force constants (66 atoms): 3 s on 4 vCPUs (AMD EPYC).", "Together these used 51 vCPU-hours and 5 s of an H100."]}}